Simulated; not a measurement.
{"material": "amorphous SiO₂/largely crystalline HfO₂ with an oxide layer of 75% Ca and 25% La", "family": "dipole layers between amorphous silica and largely crystalline hafnia", "design": {"dopant": "La", "codopant": "Ca", "share": 75}, "added_cations_1e14_per_cm2": {"Ca": 5.44, "La": 1.81}, "method": "Learned potentials made this structure. NEP89 quenched the two films, and PET-MAD relaxed them, and then, with every mass set to 25 u, melted the middle of the stack at 5000 K, held it at 3200 K for 4.5 ps, cooled it to 1400 K in 9 ps and then to 100 K, and relaxed it. r²SCAN at 500 eV (PAW, Γ point, dipole correction) then relaxed it for up to 12 steps, towards 0.12 eV/Å. Atoms tagged 0 stayed where the potentials put them, and those tagged 2 moved as one body. The undoped stacks' and crystalline oxides' values were calculated beforehand in the DFT code, with the same PAW files. A threshold shift is the vacuum step of a blank, which is the same stack with a layer of HfO₂, less this stack's.", "check_against_measurements": "This method missed its check: for six elements, differences between mean shifts were 0.32 V off, where 0.25 was allowed and predicting no change gives 0.44. That supports a large change's direction, and not its size. The other quantities are unchecked. No measured shift was compared for Ca.", "limits": "There is no silicon channel, gate metal or fixed charge, and the layer was put at the interface by hand. The potentials have no explicit long-range electrostatics. PET-MAD's energies favour large dipoles more than r²SCAN's do, so it probably exaggerates differences between layers. The slab's free faces can set its gap. The melt's height is fixed by an assumed volume for each oxide, which the added thickness mostly repeats.", "note": "This is one small glass. Its step scatters from glass to glass by 0.6 to 1.2 V, depending on the layer, so only the mean of many is a prediction. A state's shares are as the DFT code divides it among the atoms, and another division would give other shares.", "zero_of_the_shifts": "The blank only adds HfO₂ to HfO₂, which should shift nothing, yet its vacuum step lies 0.26 ± 0.05 V from that of the stack with no layer, for an unknown cause. So the zero of these shifts is unsure by about that much, and those from the blank were mostly more negative than the measured ones.", "threshold_shift_of_all_cells_V": {"mean": -0.811, "standard_error": 0.077, "cells": 128, "mean_from_the_stack_with_no_layer": -0.547}, "r2SCAN": {"vacuum_step_hafnia_less_silica_eV": 0.573, "slab_gap_eV": 3.387, "highest_filled_state_shares": {"O": 0.95, "Si": 0.0, "Hf": 0.04, "La": 0.0, "Ca": 0.0}, "lowest_empty_state_shares": {"O": 0.34, "Si": 0.11, "Hf": 0.0, "La": 0.54, "Ca": 0.01}, "threshold_shift_V": -2.001, "largest_force_left_eV_per_angstrom": 0.11, "dopants": {"Ca": {"effective_coordination_number": 4.88, "oxygen_bond_angstrom": 2.329, "share_of_its_oxygens_on_Si": 0.52, "share_of_its_oxygens_on_Hf": 0.57}, "La": {"effective_coordination_number": 3.58, "oxygen_bond_angstrom": 2.312, "share_of_its_oxygens_on_Si": 0.62, "share_of_its_oxygens_on_Hf": 0.38}}, "Si_O_Si_bridges": 42, "oxygens_on_one_Si": 12, "O_O_bonds": 0}, "structure_from_the_learned_potentials": {"cell_angstrom": [10.5, 10.5, 29.0], "elements": "O Si Si Si O O O Si O O O Si Si O Si O Si Si Si O Si O O Si O O O Si Si O O O O O Si O O Si O O Si O O O O Si O O Si O O O O Si O Si O O O Si Si O O Si O O O O O O O O O O O O O O O Hf O O O Hf O O O Hf O O Hf O Hf O O O O Hf O O O Hf O O Hf O O Hf Hf Hf O O O Hf O Hf O O O O O Hf Hf Hf Hf O O O Hf Hf O O Hf O O O Hf Hf Hf O Hf O O O O La O La O Ca O Ca O Ca O Ca O Ca O O Ca", "tags": "00111100000110111001000110100110001110100111110011010100111110001101111012212111111212121221211121122221122121122121221212122111122212221121222111111111111111111", "positions_angstrom": [[3.377, 3.662, 5.955], [4.443, 4.417, 6.939], [6.949, 6.296, 9.14], [6.908, 8.68, 13.111], [6.074, 2.285, 12.8], [4.945, 2.794, 15.465], [4.053, 10.207, 8.403], [3.452, 9.07, 7.4], [10.32, 10.194, 5.768], [0.429, 7.787, 7.052], [9.6, 4.135, 7.266], [3.929, 8.077, 11.96], [4.894, 9.97, 9.809], [0.727, 4.237, 5.311], [0.002, 9.932, 15.587], [4.183, 8.696, 10.477], [0.18, 4.594, 12.71], [1.226, 7.245, 8.4], [0.24, 4.218, 8.385], [1.736, 4.856, 12.342], [5.361, 7.169, 6.883], [0.87, 9.965, 8.223], [9.397, 2.346, 5.277], [9.735, 6.088, 10.287], [0.606, 1.495, 10.059], [4.699, 8.564, 6.496], [7.506, 1.045, 11.129], [9.644, 3.925, 5.679], [10.428, 0.563, 8.898], [3.824, 6.473, 11.792], [6.501, 9.765, 9.516], [4.219, 6.012, 6.816], [7.773, 5.666, 7.91], [6.551, 6.678, 5.891], [0.452, 1.638, 11.71], [5.948, 5.34, 9.954], [9.897, 4.504, 9.774], [0.819, 9.331, 6.723], [1.207, 9.828, 16.636], [2.749, 7.837, 8.238], [1.814, 3.294, 6.158], [9.156, 10.216, 9.552], [2.499, 8.549, 12.545], [7.49, 7.485, 13.989], [0.335, 0.794, 14.672], [3.351, 5.006, 12.285], [6.019, 4.172, 6.546], [0.948, 5.666, 8.496], [7.793, 10.091, 10.453], [7.848, 8.99, 11.689], [9.992, 1.498, 7.645], [3.986, 4.666, 13.7], [1.41, 1.772, 5.747], [4.938, 4.069, 9.871], [2.364, 9.515, 6.272], [7.235, 5.285, 6.401], [2.995, 0.204, 14.567], [4.852, 0.672, 10.915], [0.283, 7.408, 9.861], [1.899, 1.297, 14.231], [6.022, 1.767, 11.296], [4.112, 3.984, 8.463], [5.928, 7.349, 8.411], [10.37, 1.303, 6.063], [5.939, 2.82, 10.07], [1.82, 1.538, 12.58], [1.483, 3.366, 7.755], [9.98, 5.917, 11.889], [8.229, 6.693, 10.081], [10.06, 0.352, 12.125], [3.87, 4.043, 11.072], [8.346, 4.826, 5.284], [10.411, 1.617, 17.917], [3.421, 5.348, 21.905], [10.42, 0.096, 21.902], [6.861, 1.518, 18.014], [6.92, 7.875, 21.715], [5.151, 6.666, 20.042], [1.715, 4.004, 19.71], [3.432, 8.096, 19.628], [6.635, 6.85, 17.817], [1.64, 1.509, 20.04], [5.2, 9.205, 19.699], [10.421, 3.874, 23.291], [1.698, 6.644, 20.032], [8.669, 2.58, 23.662], [8.64, 1.351, 20.029], [1.67, 1.21, 22.185], [0.045, 8.593, 14.631], [5.169, 7.832, 23.67], [3.421, 3.872, 23.287], [3.352, 4.154, 17.778], [5.172, 1.209, 22.185], [5.358, 3.98, 19.287], [10.225, 4.775, 14.211], [9.025, 10.169, 16.203], [3.419, 2.621, 21.701], [8.666, 0.428, 18.184], [5.104, 5.339, 16.102], [1.674, 5.02, 23.721], [3.42, 0.094, 21.899], [8.67, 6.466, 22.202], [1.67, 2.58, 23.655], [1.972, 5.555, 16.044], [3.424, 4.112, 15.65], [8.671, 10.276, 23.719], [10.421, 5.35, 21.909], [6.845, 7.868, 19.542], [10.419, 9.129, 23.297], [1.58, 0.116, 18.553], [3.394, 1.419, 18.101], [5.17, 2.578, 23.657], [10.413, 2.625, 21.704], [1.68, 5.462, 18.164], [5.171, 5.019, 23.72], [0.025, 7.893, 19.589], [10.411, 7.876, 21.716], [8.668, 7.833, 23.677], [7.351, 9.413, 18.342], [6.919, 2.623, 21.702], [8.566, 3.88, 19.5], [8.67, 1.213, 22.187], [6.961, 2.769, 19.628], [5.172, 6.461, 22.198], [6.922, 3.872, 23.29], [8.681, 7.096, 20.032], [5.274, 9.883, 16.406], [1.993, 2.717, 15.001], [5.112, 0.169, 18.273], [3.42, 9.128, 23.294], [6.922, 5.348, 21.907], [1.672, 10.275, 23.716], [10.4, 3.039, 19.434], [5.169, 10.275, 23.716], [1.668, 7.833, 23.669], [8.672, 5.021, 23.722], [5.057, 5.611, 18.07], [3.444, 2.841, 19.495], [6.92, 9.127, 23.296], [0.112, 4.262, 17.739], [1.67, 6.462, 22.199], [6.921, 0.095, 21.902], [3.418, 7.873, 21.713], [0.333, 7.032, 17.818], [6.995, 10.052, 13.965], [0.272, 8.632, 12.334], [10.097, 9.692, 18.855], [6.502, 4.161, 14.532], [8.147, 2.815, 15.013], [10.248, 3.021, 15.881], [5.142, 1.49, 20.06], [3.21, 8.894, 16.003], [10.251, 3.074, 12.149], [5.157, 0.813, 14.587], [3.299, 9.498, 18.122], [0.001, 6.466, 15.678], [1.711, 9.174, 19.964], [8.345, 1.267, 13.483], [5.281, 8.483, 12.793], [3.44, 6.831, 18.028], [7.138, 8.628, 16.109]]}, "structure_after_r2SCAN": {"cell_angstrom": [10.5, 10.5, 29.0], "elements": "O Si Si Si O O O Si O O O Si Si O Si O Si Si Si O Si O O Si O O O Si Si O O O O O Si O O Si O O Si O O O O Si O O Si O O O O Si O Si O O O Si Si O O Si O O O O O O O O O O O O O O O Hf O O O Hf O O O Hf O O Hf O Hf O O O O Hf O O O Hf O O Hf O O Hf Hf Hf O O O Hf O Hf O O O O O Hf Hf Hf Hf O O O Hf Hf O O Hf O O O Hf Hf Hf O Hf O O O O La O La O Ca O Ca O Ca O Ca O Ca O O Ca", "tags": "00111100000110111001000110100110001110100111110011010100111110001101111012212111111212121221211121122221122121122121221212122111122212221121222111111111111111111", "positions_angstrom": [[3.377, 3.662, 5.955], [4.443, 4.417, 6.939], [6.953, 6.302, 9.141], [6.932, 8.696, 13.06], [6.134, 2.373, 12.727], [5.008, 2.994, 15.372], [4.053, 10.207, 8.403], [3.452, 9.07, 7.4], [10.32, 10.194, 5.768], [0.429, 7.787, 7.052], [9.6, 4.135, 7.266], [3.969, 8.08, 11.887], [4.94, 10.003, 9.778], [0.727, 4.237, 5.311], [0.076, 10.123, 15.502], [4.274, 8.708, 10.425], [0.221, 4.647, 12.666], [1.226, 7.245, 8.4], [0.24, 4.218, 8.385], [1.757, 4.868, 12.222], [5.361, 7.169, 6.883], [0.87, 9.965, 8.223], [9.397, 2.346, 5.277], [9.742, 6.106, 10.26], [0.608, 1.533, 10.022], [4.699, 8.564, 6.496], [7.555, 1.066, 11.082], [9.644, 3.925, 5.679], [10.428, 0.563, 8.898], [3.768, 6.501, 11.599], [6.536, 9.823, 9.434], [4.219, 6.012, 6.816], [7.773, 5.666, 7.91], [6.551, 6.678, 5.891], [0.477, 1.702, 11.676], [5.966, 5.336, 9.952], [9.88, 4.514, 9.756], [0.819, 9.331, 6.723], [1.278, 10.022, 16.546], [2.749, 7.837, 8.238], [1.814, 3.294, 6.158], [9.179, 10.201, 9.532], [2.565, 8.612, 12.477], [7.562, 7.545, 13.963], [0.42, 0.979, 14.584], [3.365, 5.055, 12.195], [6.019, 4.172, 6.546], [0.948, 5.666, 8.496], [7.808, 10.107, 10.416], [7.837, 8.989, 11.617], [9.992, 1.498, 7.645], [4.026, 4.847, 13.618], [1.41, 1.772, 5.747], [4.963, 4.059, 9.856], [2.364, 9.515, 6.272], [7.235, 5.285, 6.401], [3.07, 0.361, 14.484], [4.912, 0.688, 10.898], [0.282, 7.43, 9.829], [1.984, 1.461, 14.144], [6.083, 1.796, 11.25], [4.112, 3.984, 8.463], [5.928, 7.349, 8.411], [10.37, 1.303, 6.063], [5.975, 2.817, 9.994], [1.876, 1.651, 12.486], [1.483, 3.366, 7.755], [9.997, 5.95, 11.852], [8.235, 6.71, 10.063], [10.094, 0.414, 12.092], [3.913, 4.018, 11.061], [8.346, 4.826, 5.284], [10.507, 1.881, 17.778], [3.514, 5.652, 21.765], [10.512, 0.401, 21.762], [6.948, 1.787, 17.883], [7.012, 8.179, 21.575], [5.231, 6.947, 19.891], [1.791, 4.3, 19.586], [3.513, 8.383, 19.499], [6.718, 7.136, 17.683], [1.723, 1.808, 19.898], [5.284, 9.485, 19.586], [10.513, 4.178, 23.151], [1.806, 6.938, 19.885], [8.761, 2.884, 23.522], [8.742, 1.651, 19.884], [1.763, 1.514, 22.044], [0.083, 8.769, 14.568], [5.262, 8.136, 23.53], [3.514, 4.176, 23.147], [3.445, 4.445, 17.682], [5.264, 1.514, 22.045], [5.464, 4.267, 19.147], [10.322, 4.897, 14.165], [9.086, 10.408, 16.069], [3.511, 2.925, 21.561], [8.746, 0.707, 18.06], [5.198, 5.554, 15.979], [1.767, 5.324, 23.581], [3.513, 0.398, 21.759], [8.763, 6.77, 22.062], [1.762, 2.884, 23.515], [2.078, 5.819, 15.91], [3.499, 4.328, 15.576], [8.763, 10.581, 23.578], [10.514, 5.654, 21.769], [6.933, 8.148, 19.424], [10.512, 9.434, 23.157], [1.656, 0.398, 18.435], [3.474, 1.714, 17.969], [5.263, 2.883, 23.517], [10.505, 2.929, 21.564], [1.774, 5.745, 18.054], [5.263, 5.323, 23.58], [0.108, 8.18, 19.46], [10.504, 8.181, 21.576], [8.76, 8.138, 23.537], [7.439, 9.692, 18.244], [7.012, 2.927, 21.562], [8.662, 4.168, 19.329], [8.762, 1.517, 22.047], [7.06, 3.059, 19.488], [5.265, 6.766, 22.058], [7.014, 4.176, 23.15], [8.767, 7.386, 19.895], [5.36, 10.091, 16.325], [2.091, 2.898, 14.886], [5.197, 0.444, 18.176], [3.513, 9.432, 23.154], [7.015, 5.652, 21.767], [1.764, 10.579, 23.576], [10.488, 3.316, 19.305], [5.262, 10.579, 23.576], [1.76, 8.137, 23.529], [8.765, 5.325, 23.582], [5.146, 5.9, 17.948], [3.529, 3.119, 19.372], [7.013, 9.432, 23.156], [0.218, 4.536, 17.577], [1.763, 6.767, 22.059], [7.014, 0.399, 21.762], [3.511, 8.177, 21.573], [0.418, 7.299, 17.696], [6.973, 10.109, 13.843], [0.348, 8.709, 12.312], [10.165, 9.968, 18.737], [6.569, 4.331, 14.429], [8.24, 2.99, 14.891], [10.344, 3.194, 15.793], [5.228, 1.783, 19.916], [3.296, 9.015, 15.976], [10.259, 3.131, 12.12], [5.21, 0.988, 14.537], [3.387, 9.8, 18.022], [0.037, 6.606, 15.626], [1.789, 9.463, 19.834], [8.406, 1.33, 13.5], [5.326, 8.384, 12.744], [3.538, 7.14, 17.852], [7.208, 8.832, 16.042]]}, "run_times": ["melt and quench of 2 cells with the learned potential PET-MAD, 64 runs (161 atoms): 1,942 to 5,912 s each on 4 vCPUs (AMD EPYC, Intel Xeon).", "r²SCAN relaxation, 128 runs (161 atoms): 113 to 760 s each on 16 vCPUs (AMD EPYC, Intel Xeon).", "HSE06 single point, 4 runs (161 atoms): 579 to 783 s each on 16 vCPUs (AMD EPYC, Intel Xeon)."]}